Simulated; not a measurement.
{"formula": "CrNi12Sb3", "space_group": "P4/mmm", "property": "Bader charges", "method": {"name": "r²SCAN, with Bader's analysis of the density", "program": "our DFT code", "known_error": "In our tests on over 100 crystals, our DFT code's and VASP's mean charges of an element differed by 0.01 e in the median, and by about 0.3 e at most, in perchlorates, where our DFT code's match a calculation with all the electrons."}, "notes": ["Sites are numbered by element in the order of the structure's list, and are given only where an element's atoms differ by 0.05 e or more.", "A Bader charge is not an oxidation state: in a salt it's usually smaller, and in an alloy it also counts how the atoms share the space.", "Our own script averages the atoms' charges, and gives any maximum of the density on a bond between two like atoms of a non-metal or metalloid to those atoms.", "Electrons between the atoms, as in an electride, count as an atom's unless the density has a maximum there.", "The values leave out spin–orbit coupling.", "The remaining notes are on the crystal's structure and ground state.", "r²SCAN puts the magnetic metals Cr, Fe and Co too low in energy beside many of their compounds, so one that has been made can seem unstable, most of all where that element is among its competing phases.", "r²SCAN can give a metal moments that are too large, or that the real one lacks, and can choose the wrong order."], "caution": "The crystal's structure or ground state is in some doubt; see the notes after the results.", "values": {"mean_charges_e": {"Cr": 0.85, "Ni": -0.15, "Sb": 0.32}, "charges_of_unlike_sites_e": {"Ni1": -0.23, "Ni2": -0.11, "Ni3": -0.12, "Ni4": -0.21, "Ni5": -0.1}, "mean_basin_volumes_Å3": {"Cr": 10.0, "Ni": 11.4, "Sb": 16.1}}, "structure": {"cell": {"a": 3.666, "c": 14.516}, "sites": [["Cr", "1a", 0, 0, 0], ["Ni", "1c", 0.5, 0.5, 0], ["Ni", "1d", 0.5, 0.5, 0.5], ["Ni", "2h", 0.5, 0.5, 0.2474], ["Ni", "4i", 0, 0.5, 0.1166], ["Ni", "4i", 0, 0.5, 0.3724], ["Sb", "1b", 0, 0, 0.5], ["Sb", "2g", 0, 0, 0.2421]], "relaxed_in": "r²SCAN", "starting_structure": "a calculated one from the Alexandria database"}, "ground_state": {"method": "r²SCAN", "program": "our DFT code", "energy_above_hull_meV_per_atom": 37, "magnetic_order": "ferromagnetic", "kind_of_order_is_decided_in_this_method": false}, "notes_on_the_results": {"notes": ["The remaining notes are on the crystal's structure and ground state.", "The magnetic order is undecided, since the lowest states are too close to rank with confidence."]}, "run_times": {"this_property": ["Our DFT code, r²SCAN single point with Bader charges (16 atoms, 1,296 k-points, spin-polarised): 4.5 min on 16 vCPUs (Intel Xeon)."]}}